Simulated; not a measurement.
{"material": "amorphous Ta₃₃W₃₁Ba₁₉Ti₁₇ oxide", "nominal_atomic_percent": {"Ba": 5.78, "O": 69.56, "Ta": 10.05, "Ti": 5.18, "W": 9.44}, "how_its_cells_were_made": "The learned potential PET-MAD-S 1.6 cooled 6 melts of about 100 atoms (starting temperature 4100 to 4500 K) at 90 to 99 K/ps, with its pressure corrected to DFT's, to 45% of their starting temperature, and then to 300 K in a few ps. VASP, in r²SCAN+rVV10 without spin, then relaxed each glass's atoms and volume at 0 K. Springs kept the hot anions from pairing. So fast a quench leaves more disorder than a real glass has, and the composition may really crystallise or unmix.", "cell": "Number 6 of 6. One cell's values scatter about the glass's.", "atoms_in_the_cell": {"Ba": 6, "O": 71, "Ta": 10, "Ti": 5, "W": 10}, "structure": {"method": "A learned potential's quench, last relaxed in r²SCAN+rVV10 by our DFT code.", "cubic_cell_side_angstrom": 11.676, "positions_angstrom": {"Ba": [[0.25, 9.52, 1.92], [1.38, 4.04, 8.3], [8.68, 7.75, 3.57], [0.45, 10.41, 8.54], [7.88, 8.93, 8.09], [5.71, 0.18, 11.39]], "O": [[2.19, 6.5, 4.62], [5.75, 2.28, 5.46], [9.89, 1.76, 10.81], [5.1, 8.71, 7.84], [10.43, 9.82, 4.17], [0.69, 0.35, 0.38], [4.84, 3.45, 7.41], [1.99, 2.31, 1.48], [0.36, 5.3, 0.97], [1.78, 9.43, 4.05], [9.32, 1.29, 8.1], [3.17, 9.94, 8.88], [6.53, 5.14, 6.08], [8.31, 3.09, 5.84], [0.26, 11.52, 5.79], [10.02, 4.25, 4.07], [2.7, 5.65, 11.52], [11.0, 3.09, 6.58], [4.43, 3.63, 10.63], [6.32, 5.7, 9.59], [3.84, 0.91, 7.48], [11.02, 2.75, 1.35], [3.53, 5.94, 8.98], [0.6, 8.46, 6.24], [11.66, 5.73, 7.04], [9.3, 9.03, 1.34], [3.41, 4.63, 2.19], [6.91, 7.99, 5.65], [10.59, 8.02, 8.53], [9.97, 10.27, 7.07], [4.65, 5.15, 4.21], [9.57, 4.09, 9.45], [7.18, 5.81, 2.56], [10.25, 10.26, 10.59], [0.16, 5.73, 10.18], [6.43, 9.45, 3.31], [8.0, 10.34, 5.29], [7.49, 9.45, 10.73], [4.43, 7.29, 2.45], [8.4, 2.57, 1.9], [5.48, 10.73, 6.03], [11.39, 7.6, 0.06], [5.94, 3.83, 1.71], [9.54, 0.97, 5.0], [9.6, 7.47, 5.91], [10.52, 0.39, 2.13], [2.77, 3.62, 5.6], [1.73, 8.01, 9.62], [7.71, 4.17, 11.24], [3.05, 1.02, 4.99], [8.92, 6.51, 10.58], [11.57, 2.17, 4.08], [7.31, 1.56, 10.0], [1.17, 4.33, 3.06], [2.35, 8.17, 0.71], [11.13, 6.74, 3.18], [7.48, 3.59, 8.33], [1.59, 3.34, 10.96], [4.82, 9.55, 0.91], [1.1, 1.22, 9.39], [4.31, 8.45, 4.87], [2.77, 10.15, 6.24], [8.42, 6.24, 7.97], [5.84, 11.12, 8.9], [9.56, 5.28, 1.35], [8.33, 0.03, 0.59], [4.41, 7.76, 10.56], [2.8, 7.48, 7.11], [5.21, 6.17, 0.52], [3.29, 0.75, 11.01], [1.45, 0.01, 3.04]], "Ta": [[1.9, 4.23, 1.02], [2.47, 8.29, 5.42], [4.59, 5.36, 10.45], [5.31, 5.48, 2.46], [4.51, 10.79, 7.76], [2.76, 4.81, 4.17], [0.41, 1.49, 2.45], [7.81, 4.25, 1.36], [1.82, 11.25, 4.91], [3.6, 7.99, 8.72]], "Ti": [[1.34, 6.98, 10.96], [9.64, 1.54, 0.99], [10.54, 6.07, 11.42], [4.04, 2.13, 6.12], [11.04, 5.14, 2.71]], "W": [[11.01, 7.36, 6.95], [8.86, 10.08, 11.64], [6.52, 3.56, 6.68], [8.13, 5.33, 9.39], [1.69, 1.44, 11.05], [9.7, 10.84, 5.41], [10.01, 2.8, 5.21], [8.79, 2.26, 9.42], [5.95, 9.28, 4.98], [4.15, 7.97, 0.75]]}}, "density": {"method": "The volume that VASP's r²SCAN+rVV10 gave after the learned potential's quench.", "known_error": "It was 4% from the measured density (root mean square) in 45 oxide glasses and dense films.", "g_per_cm3": 6.1}, "thermal_conductivity": {"method": "Calculated by the harmonic theory of Allen and Feldman, in r²SCAN+rVV10 without spin, by our plane-wave PAW DFT code. That relaxed the cell's atoms again at its volume, to 0.003 eV/Å, and found its force constants by perturbation theory, at 500 eV and Γ. They were interpolated to 4×4×4 wavevectors, with the long-ranged forces of the Born charges. A mode's diffusivity sums its couplings to the others by the heat flux, and we gave that sum's delta function a Gaussian's standard deviation of 1 meV, which is four spacings of the lower half of the modes. The modes have Bose–Einstein statistics, and the structure is frozen at every temperature. Anharmonicity, the long free paths of sound waves, any electrons' heat and a film's interfaces are left out.", "known_error": "It usually reads low, and it failed its check on films. For about 55 bulk oxide glasses at room temperature, it gave a median 0.8 of the measured value, and 0.65 to 1.1 for eight in ten. About a quarter of those were measured as diffusivities, which we multiplied by our own heat capacities. For 19 oxide and nitride films the median was 0.8 too, but that range was 0.5 to 1.6, and it predicted the changes between one laboratory's films no better than assuming none. In–Zn and In–Ga–Zn oxides read 0.45 to 0.75, and no oxide of Hf or Zr could be checked. Other temperatures are nearly unchecked, and the cold values can be much lower still, as Si₃N₄'s was at 100 K.", "cautions": ["Some of these results are doubtful; see the notes after them."], "at_300_k_w_per_m_k": 0.465, "along_x_y_and_z_at_300_k_w_per_m_k": [0.545, 0.42, 0.429], "by_temperature_w_per_m_k": {"100 K": 0.267, "150 K": 0.338, "200 K": 0.391, "250 K": 0.433, "300 K": 0.465, "400 K": 0.508, "500 K": 0.534, "600 K": 0.551}, "notes_on_the_results": {"cautions": ["In this cell, some interpolated modes away from Γ are imaginary, and are left out."]}}, "dielectric_response": {"method": "Perturbation theory in r²SCAN+rVV10 by our DFT code, on a shifted 2×2×2 mesh, with the ions' part from the harmonic modes at Γ. One soft mode can dominate that part in a cell.", "known_error": "These weren't themselves checked against measurements. In 356 oxide cells both constants were a median 2% above those of a method in VASP, whose static constant erred by about 25% against measured oxides. That one was 1.6 to 1.8 times too high for five of nine films with much La or Zr, and only 0.4 to 0.6 of the four highest measured constants, those of Nb₂O₅, SrTa₂O₆, LaLuO₃ and a bismuth borate.", "electronic_dielectric_constant": 3.65, "static_dielectric_constant": 14.9, "mean_born_charges_e": {"Ba": 3.02, "O": -2.05, "Ta": 5.57, "Ti": 4.49, "W": 4.92}}, "run_times": ["r²SCAN+rVV10 relaxation, perturbation theory with a field and Allen–Feldman sums in our DFT code (102 atoms): 714 s on 16 vCPUs (AMD EPYC)."]}